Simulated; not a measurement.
{"formula": "RbCoCl3", "space_group": "P6_3/mmc", "property": "electric field gradients and quadrupole couplings", "method": {"name": "r²SCAN+U+rVV10 (U = 2.3 eV on Co)", "program": "dft", "known_error": "In our tests on 74 crystals, none a known magnet or with a U, 83 quadrupole couplings lay typically 10% from the measured ones, but small ones can be far off, and in four salts with nearly degenerate d orbitals Fe's Mössbauer splittings were mostly 1.6 to 3 times too large."}, "notes": ["The gradients are for atoms at rest. Vzz is the tensor's principal value of largest size. A coupling is the size of eQVzz/h, for the isotope's tabulated quadrupole moment Q (Stone, IAEA, INDC(NDS)-0833, 2021).", "The gradients are those of the magnetic state, whose order, uneven filling of the orbitals or slight distortion can give a site a gradient or an asymmetry that the structure's symmetry forbids. Where it makes a site's atoms differ, the largest is given. An NQR line leaves out the hyperfine field of that order, which would split it.", "The remaining notes are on the crystal's structure and ground state.", "In our tests on five chlorides and bromides, the gap in r²SCAN with a U was up to 1.5 eV too narrow.", "r²SCAN+U+rVV10 can choose the wrong magnetic order, or give one to a crystal that really has none."], "caution": "The crystal's structure or ground state is in some doubt; see the notes after the results.", "values": {"sites": {"Rb": {"Vzz_1e21_V_per_m2": 1.76, "asymmetry": 0.0, "isotope": "87Rb", "quadrupole_coupling_size_MHz": 5.7, "highest_NQR_line_MHz": 2.85}, "Co": {"Vzz_1e21_V_per_m2": 8.67, "asymmetry": 0.0, "isotope": "59Co", "quadrupole_coupling_size_MHz": 88.0, "highest_NQR_line_MHz": 18.9}, "Cl": {"Vzz_1e21_V_per_m2": -7.77, "asymmetry": 0.39, "Vzz_axis": "at right angles to c", "isotope": "35Cl", "quadrupole_coupling_size_MHz": 15.4, "highest_NQR_line_MHz": 7.87}}}, "structure": {"cell": {"a": 6.951, "c": 5.897}, "sites": [["Rb", "2c", "1/3", "2/3", 0.25], ["Co", "2a", 0, 0, 0], ["Cl", "6h", 0.8378, 0.6756, 0.25]], "relaxed_in": "r²SCAN+U+rVV10 (U = 2.3 eV on Co)", "starting_structure": "a calculated one from the Materials Project"}, "ground_state": {"method": "r²SCAN+U+rVV10", "program": "dft", "energy_above_hull_meV_per_atom": 0, "magnetic_order": "antiferromagnetic"}, "notes_on_the_results": {"notes": ["By Löwdin's projections, Cl's p orbital along the axis of Vzz holds 1.96 electrons, and the two across it 1.85 each on average. These counts move charge from anions to cations, so they compare only between sites with like neighbours, and to about 0.03 electron. In our tests an imbalance of under 0.2 electron followed the gradient poorly.", "The remaining notes are on the crystal's structure and ground state.", "The electrons with a U may settle in several states, and this is the lowest that a search found in this cell."]}, "run_times": {"this_property": ["r²SCAN+U+rVV10 single point with electric field gradients (20 atoms, 126 k-points, spin-polarised): 47 s on 16 vCPUs (AMD EPYC).", "r²SCAN+U+rVV10 single point (20 atoms, 126 k-points, spin-polarised): 79 s on 16 vCPUs (AMD EPYC).", "Together these used 34 vCPU-minutes."]}}